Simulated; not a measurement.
{"step": "CH3CH2CH2* → CH3CH2CH* + H*", "face": "Ir(100)", "about": "Part of a network of reactions for the thermal atomic layer deposition of Ir on itself. The slab was cut from the crystal at rev-vdW-DF2's lattice (a = 3.859 Å), and is 7.7 Å thick, with its lowest 60% of atoms held. In rev-vdW-DF2 its surface energy is 22% above that of the lowest face that was tried, (111). In rev-vdW-DF2's tests of this slab with Cl, CO and an adatom, a finer k-mesh than the energies' moved an energy of adsorption by up to 0.009 eV (0.5%), a wider cell (where the site was the same) by 0.02 eV (0.9%), and more held layers by 0.06 eV (3.3%), where the percentages are of those energies' mean size. This face is as it was cut. A real clean Ir(100) takes on a denser, nearly hexagonal top layer, which many adsorbates undo, and which wasn't calculated.", "method": "Plane-wave PAW DFT in our DFT code. rev-vdW-DF2 made the structures and vibrations, from starts that learned potentials proposed, and r²SCAN+rVV10, optB88-vdW and RPBE are single points on those structures. optB88-vdW is close kin to rev-vdW-DF2, so their agreement shows little, and RPBE has no dispersion, so it binds large fragments too weakly. A star marks what is adsorbed. Each fragment is alone in its cell on a clean face, where a film that grows is crowded and rough. Energies are electronic, with no zero-point energy unless they say so. The slab is Ir80, with its lowest 48 atoms held, in a cell of 1.19 nm² by 25 Å, with a dipole correction. Its k-mesh is 2×2 shifted for structures and 3×3 shifted for energies, which are extrapolated from a Gaussian smearing of 0.2 eV. Each energy had a search for lower electronic states. rev-vdW-DF2's also tested for a magnet, and the other methods have spin only where it found one. Wavenumbers are with the slab held still, so by the reduced mass the stretch of a bond to one of its atoms is too low, by up to about half where that atom is much the lighter. Reactants and products are each at their lowest found, and apart, from runs that aren't among those timed here. Atoms count as bonded within 1.22 times the sum of their covalent radii plus 0.1 Å, and hollows of different stacking aren't told apart.", "search": "The learned potential PET-MAD began 18 scans and 40 guesses with the bonds half made, and refined the lowest, which it also tried at 24 other places. Another learned potential climbed from 32 copies of the lowest tops. DFT tried 3 of the lowest paths, and a lower one may exist. Moves between sites and conformers are taken to be faster than the step. One calculator jumped between all these structures, which is the likely cause of any warning on its trajectory's energy.", "known_errors": ["Against 15 barriers of small molecules on Ru, Rh, Ir and NiAl, derived from measurements (three are those of functionals that match molecular beams, one of them RPBE), the mean absolute error was 0.41 eV (46% of the mean size) in rev-vdW-DF2, 0.50 (55%) in r²SCAN+rVV10, 0.35 (39%) in optB88-vdW and 0.16 (18%) in RPBE. On average rev-vdW-DF2 put the 7 from the gas 0.56 eV (77%) too low, the 5 splittings on the surface 0.29 eV (31%) too low and the 3 recombinations 0.28 eV (22%) too high. In rev-vdW-DF2, 29 differences between them of over 0.2 eV (0.87 on average) were 58% off, and 86% had the right sign. So rev-vdW-DF2 missed our pass mark (0.2 eV and 25%, with differences under 50% off and 85% right in sign). RPBE met it. Trends between faces are barely tested. No measured case had a halogen, a precursor or a large ligand, or was on Mo or a silicide.", "A random 162 steps were searched again on PET-MAD alone, about three times as hard and from another seed. In rev-vdW-DF2 its top was over 0.1 eV lower (about 14% of a typical barrier) in 24, and that much higher in 11. Only 10 of the lower ones were converged saddles that lead to the products, and those were at most 0.5 eV lower.", "As a test of the program alone, VASP made r²SCAN+rVV10 single points on the same structures for 1099 steps of smaller fragments without spin. Its barriers differed from our DFT code's by a mean 0.004 eV (0.6% of their mean size), and by at most 0.03."], "outcome": "The top is a saddle that was converged on DFT's forces, with a negative curvature along its mode. DFT relaxations from its two sides gave the structures before and after it. Those could stop at 0.05 eV/Å, so either may be a shelf and no true minimum.", "top_above_the_reactants_eV": {"rev-vdW-DF2": 0.1, "r²SCAN+rVV10": 0.04, "optB88-vdW": 0.16, "RPBE": 0.18, "range": "0.14 eV, 117% of their mean size (0.12 eV without RPBE)"}, "reaction_energy_eV": {"rev-vdW-DF2": -0.5, "r²SCAN+rVV10": -0.61, "optB88-vdW": -0.44, "RPBE": -0.39, "range": "0.22 eV, 45% of their mean size (0.17 eV without RPBE)", "signs": "agree"}, "rates": {"about": "By transition-state theory, at kT/h over the highest in free energy of the top and the two sides, with no tunnelling, diffusion or count of equivalent paths. Where two fragments meet, a constant is per site, and is to be multiplied by both coverages. The adsorbate's atoms vibrate harmonically on a rigid slab, with imaginary modes and those under 50 cm⁻¹ raised to that, which understates the entropy of what is loosely bound.", "°C": [200, 300, 400], "forward": {"rev-vdW-DF2_zero_point_change_to_the_top_eV": -0.1, "rev-vdW-DF2_prefactor_over_the_top_at_300_°C_per_s": "4.7e+12", "log10_rate_constant_per_s": {"rev-vdW-DF2": [12.6, 12.7, 12.7], "r²SCAN+rVV10": [13.0, 13.1, 13.1], "optB88-vdW": [11.9, 12.1, 12.2], "RPBE": [11.7, 12.0, 12.1], "range": [1.3, 1.1, 1.0], "range_without_RPBE": [1.1, 1.0, 0.9]}}, "backward": {"rev-vdW-DF2_zero_point_change_to_the_top_eV": 0.01, "rev-vdW-DF2_prefactor_over_the_top_at_300_°C_per_s": "9.6e+12", "log10_rate_constant_per_s": {"rev-vdW-DF2": [6.4, 7.6, 8.4], "r²SCAN+rVV10": [5.7, 7.1, 8.1], "optB88-vdW": [6.4, 7.6, 8.4], "RPBE": [6.8, 7.9, 8.7], "range": [1.1, 0.8, 0.6], "range_without_RPBE": [0.7, 0.5, 0.3]}}}, "in_rev-vdW-DF2": {"apart": {"CH3CH2CH2*": "C to 1 Ir", "CH3CH2CH*": "C to 2 Ir", "H*": "H to 2 Ir"}, "along_the_path": {"before": {"eV_against_the_top_on_the_structures_mesh": -0.08, "parting_C1–H3_Å": 1.22, "bonded": "C to 2 Ir; H to 1 Ir"}, "top": {"eV_against_the_top_on_the_structures_mesh": 0.0, "parting_C1–H3_Å": 1.53, "bonded": "C to 2 Ir; H to 1 Ir"}, "after": {"eV_against_the_top_on_the_structures_mesh": -0.59, "parting_C1–H3_Å": 2.86, "bonded": "C to 2 Ir; H to 2 Ir"}}, "at_the_top": {"bonds_to_the_slab_Å": {"C1–Ir(s)": [2.07, 2.28], "H3–Ir(s)": [1.65]}, "own_bonds_Å": {"C1–C4": 1.52, "C4–C7": 1.53}, "bader_charge_e": -0.07, "bader_charges_e": {"C1": -0.23, "C4": 0.05, "C7": 0.02}, "work_function_eV": {"clean": 5.81, "with_it": 5.21}, "d_band_centre_of_the_bonded_atoms_when_clean_eV": -2.02, "largest_move_of_a_slab_atom_Å": 0.13, "wavenumbers_cm-1": "678i 52 76 119 216 242 261 349 471 603 765 881 981 1002 1037 1052 1189 1237 1276 1354 1381 1441 1445 1990 2806 2930 2937 2949 3000 3016", "structure_Å": "C1 0.00 0.00 1.76; H2 0.99 -0.05 2.25; H3 0.08 1.52 1.76; C4 -1.11 -0.15 2.78; H5 -2.10 -0.16 2.27; H6 -0.98 -1.15 3.24; C7 -1.11 0.93 3.87; H8 -0.13 0.98 4.37; H9 -1.33 1.92 3.44; H10 -1.87 0.71 4.63; Ir(s) -0.03 1.58 0.12; Ir(s) -0.03 -1.18 0.06"}}, "run_times": ["a search for a fragment's poses with the learned potential PET-MAD (90 atoms): 506 s on 16 vCPUs (AMD EPYC).", "a search for a step's saddles with the learned potential PET-MAD (90 atoms): 1,295 s on 16 vCPUs (AMD EPYC).", "rev-vdW-DF2 search for a saddle and its ends in our DFT code, with the learned potential PET-MAD choosing the steps (90 atoms): 1,103 s on 16 vCPUs (AMD EPYC).", "rev-vdW-DF2 relaxation of a slab in our DFT code (80 atoms): 58 s on 16 vCPUs (Intel Xeon).", "rev-vdW-DF2 single point on a slab in our DFT code, with a search for lower electronic states, 3 runs (80 to 90 atoms): 29 to 641 s each on 16 vCPUs (AMD EPYC).", "r²SCAN+rVV10 single point on a slab in our DFT code, with a search for lower electronic states, 2 runs (80 to 90 atoms): 193 to 318 s each on 16 vCPUs (AMD EPYC).", "optB88-vdW single point on a slab in our DFT code, with a search for lower electronic states, 2 runs (80 to 90 atoms): 49 to 90 s each on 16 vCPUs (AMD EPYC).", "RPBE single point on a slab in our DFT code, with a search for lower electronic states, 2 runs (80 to 90 atoms): 56 to 64 s each on 16 vCPUs (AMD EPYC).", "searches for saddles and their ends with a learned potential, and not DFT (90 atoms): 17 s on one shared H100.", "rev-vdW-DF2 force constants of an adsorbate by finite differences in our DFT code, 2 runs (90 atoms): 814 to 1,044 s each on 16 vCPUs (Intel Xeon)."]}